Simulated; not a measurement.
{"material": "amorphous Ge₂₇Sb₁₀Se₃₄Te₂₉", "nominal_atomic_percent": {"Ge": 27.0, "Sb": 10.0, "Se": 34.0, "Te": 29.0}, "how_its_cells_were_made": "A learned potential (a NEP) cooled 6 melts of about 100 atoms (starting temperature 1200 K) at 0.7 K/ps, under 0.3 GPa, and another, PET-MAD, annealed them. VASP, in r²SCAN+rVV10 without spin, then relaxed each glass's atoms and volume at 0 K. The melts were cooled under a load, which was chosen to bring six trial glasses near their measured densities. So fast a quench leaves more disorder than a real glass has, and the composition may really crystallise or unmix.", "cell": "Number 2 of 6. One cell's values scatter about the glass's.", "atoms_in_the_cell": {"Ge": 27, "Sb": 10, "Se": 34, "Te": 29}, "structure": {"method": "A learned potential's quench, last relaxed in r²SCAN+rVV10 by our DFT code.", "cubic_cell_side_angstrom": 14.729, "positions_angstrom": {"Ge": [[3.52, 1.2, 0.88], [6.31, 11.46, 7.61], [13.53, 8.2, 6.87], [9.04, 9.55, 10.64], [1.21, 2.91, 6.66], [3.55, 5.19, 8.71], [11.5, 2.08, 9.51], [13.16, 3.17, 0.7], [8.89, 13.51, 5.04], [7.07, 10.95, 2.64], [2.21, 2.61, 10.03], [12.84, 9.74, 9.48], [8.31, 14.59, 10.05], [5.18, 3.84, 5.69], [10.41, 6.3, 6.58], [1.38, 7.85, 13.52], [2.19, 13.69, 4.17], [10.61, 4.81, 3.12], [12.67, 13.92, 3.62], [14.05, 9.18, 0.81], [6.78, 6.95, 6.33], [7.42, 12.03, 11.97], [3.5, 5.92, 11.18], [5.01, 8.52, 7.27], [12.55, 11.07, 1.35], [14.58, 11.07, 4.6], [11.14, 3.51, 13.0]], "Sb": [[4.72, 12.69, 0.89], [11.14, 12.35, 13.0], [9.09, 5.84, 14.72], [4.3, 13.01, 8.9], [13.88, 0.44, 11.85], [1.19, 3.65, 2.89], [9.75, 1.74, 6.44], [5.17, 8.28, 1.02], [3.8, 14.7, 12.33], [13.21, 14.36, 6.29]], "Se": [[4.7, 10.88, 2.81], [5.75, 9.55, 9.27], [8.86, 3.97, 1.74], [7.91, 9.81, 12.74], [0.9, 12.05, 2.72], [12.49, 3.41, 3.13], [9.45, 4.5, 5.25], [3.55, 2.43, 7.81], [14.31, 11.59, 9.83], [8.53, 11.19, 4.5], [2.31, 8.01, 11.37], [8.6, 11.77, 9.81], [3.64, 3.32, 1.88], [7.33, 12.67, 1.05], [8.92, 8.01, 5.84], [4.54, 10.43, 6.05], [5.44, 0.89, 14.19], [12.08, 2.68, 7.29], [1.86, 4.74, 5.11], [12.64, 6.3, 5.77], [4.2, 14.52, 2.74], [14.19, 7.82, 9.11], [7.56, 8.7, 2.02], [11.35, 1.64, 14.42], [3.04, 7.27, 7.55], [11.33, 9.36, 11.29], [11.87, 9.87, 7.29], [13.56, 7.48, 2.48], [1.81, 0.19, 14.4], [6.65, 4.91, 7.54], [12.02, 5.23, 14.4], [13.78, 8.38, 13.31], [11.82, 14.58, 10.3], [0.07, 12.35, 6.57]], "Te": [[1.89, 9.62, 0.67], [8.91, 2.43, 9.45], [0.87, 8.84, 5.38], [0.83, 4.61, 8.78], [8.12, 7.44, 9.46], [10.22, 0.48, 3.54], [12.03, 11.12, 3.93], [6.58, 14.47, 5.87], [0.48, 0.96, 3.43], [6.84, 2.08, 4.35], [2.41, 3.98, 12.61], [5.95, 6.38, 12.1], [6.18, 5.83, 3.96], [12.91, 3.61, 11.05], [0.95, 0.3, 9.69], [10.51, 6.06, 9.14], [8.47, 14.3, 12.79], [6.02, 5.66, 0.05], [10.99, 7.4, 2.55], [14.1, 12.2, 12.34], [8.74, 4.19, 12.4], [5.66, 0.54, 9.95], [10.42, 10.28, 0.11], [12.68, 13.51, 0.46], [4.82, 11.93, 12.14], [3.25, 14.73, 6.77], [3.85, 7.12, 3.24], [2.11, 5.76, 0.08], [10.51, 13.55, 7.18]]}}, "density": {"method": "The volume that VASP's r²SCAN+rVV10 gave after the learned potential's quench.", "known_error": "It was about 4% under the measured density in 32 chalcogenide glasses and films.", "g_per_cm3": 4.97}, "thermal_conductivity": {"method": "Calculated by the harmonic theory of Allen and Feldman, in r²SCAN+rVV10 without spin, by our plane-wave PAW DFT code. That relaxed the cell's atoms again at its volume, to 0.003 eV/Å, and found its force constants by perturbation theory, at 300 eV and Γ. They were interpolated to 4×4×4 wavevectors, with the long-ranged forces of the Born charges. A mode's diffusivity sums its couplings to the others by the heat flux, and we gave that sum's delta function a Gaussian's standard deviation of 0.33 meV, which is four spacings of the lower half of the modes. The modes have Bose–Einstein statistics, and the structure is frozen at every temperature. Anharmonicity, the long free paths of sound waves, any electrons' heat and a film's interfaces are left out.", "known_error": "It usually reads low, and it failed its check on changes. For about 35 chalcogenide glasses and films at room temperature, it gave a median of about 0.75 of the measured value, and 0.6 to 1.15 for eight in ten. Most bulk selenides read about 0.7, as did Ge₂Sb₂Te₅, the best-measured film, while one laboratory's films and two Te-rich glasses mostly read high. It followed the changes among bulk Ge–Ga–Se glasses, but among like tellurides it did worse than assuming none. Other temperatures are unchecked, and many such glasses soften or crystallise below 600 K.", "at_300_k_w_per_m_k": 0.136, "along_x_y_and_z_at_300_k_w_per_m_k": [0.118, 0.138, 0.152], "by_temperature_w_per_m_k": {"100 K": 0.127, "150 K": 0.132, "200 K": 0.134, "250 K": 0.136, "300 K": 0.136, "400 K": 0.137, "500 K": 0.137, "600 K": 0.137}}, "dielectric_response": {"method": "Perturbation theory in r²SCAN+rVV10 by our DFT code, on one shifted k-point, with the ions' part from the harmonic modes at Γ. One soft mode can dominate that part in a cell.", "known_error": "These weren't checked against measurements, and defect levels in a quenched cell's gap can inflate them. In 99 chalcogenide cells the electronic constant was a median 6% above that of a method in VASP, and the static one 9%. In this cell, the program warned that the k-points may be too few for this response.", "electronic_dielectric_constant": 11.6, "static_dielectric_constant": 21.0, "mean_born_charges_e": {"Ge": 2.14, "Sb": 2.8, "Se": -1.76, "Te": -0.9}}, "run_times": ["r²SCAN+rVV10 relaxation, perturbation theory with a field and Allen–Feldman sums in our DFT code (100 atoms): 1,232 s on 16 vCPUs (AMD EPYC)."]}